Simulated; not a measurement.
{"formula": "LaP5", "space_group": "P2_1/m", "property": "dielectric response", "method": {"name": "r²SCAN perturbation theory, at 0 K", "program": "dft", "known_error": "In our tests against measurements, in r²SCAN, electronic permittivities of main-group and closed-shell compounds were typically 4% too high (65 crystals), and static ones under 20 were 4% off (85, mostly measured at room temperature)."}, "notes": ["The indices and the reflectance, at normal incidence, hold well below the gap and above the vibrations, and the polarisability is by Clausius and Mossotti's relation. A single permittivity is a mean over directions, and the single index and the reflectance follow from the mean electronic permittivity. The principal indices are listed lowest first, and the birefringence is their spread.", "Tensors have x along a and y in the plane of a and b, and a Born tensor is that of the atom at its site's listed position, with a row for each direction of the field. An element's sites are numbered in the structure's order.", "The listed frequencies are harmonic, at Γ and transverse, with each degenerate set given once. Stability away from Γ wasn't calculated.", "The remaining notes are on the crystal's structure and ground state.", "A crystal with this formula and space group has been made, but this one began from another, predicted structure, and needn't have the same arrangement of atoms."], "caution": "Some of these results are doubtful; see the notes after them.", "values": {"static_permittivity": 14.7, "electronic_permittivity": 11.2, "ionic_permittivity": 3.47, "refractive_index": 3.34, "principal_refractive_indices": [3.197, 3.364, 3.466], "birefringence": 0.268, "reflectance_below_the_gap": 0.291, "electronic_polarisability_Å3_per_formula_unit": 24.5, "static_permittivity_tensor": [[15.7, 0, -0.1], [0, 14.4, 0], [-0.1, 0, 13.9]], "electronic_permittivity_tensor": [[10.6, 0, -0.7], [0, 11.3, 0], [-0.7, 0, 11.7]], "born_charges_e": [{"site": "La", "mean": 3.45, "tensor": [[3.93, 0, 0.01], [0, 3.35, 0], [0.39, 0, 3.08]]}, {"site": "P1", "mean": -1.39, "tensor": [[-1.51, 0, 0.13], [0, -1.21, 0], [0.64, 0, -1.44]]}, {"site": "P2", "mean": -1.41, "tensor": [[-1.22, -0.27, 0.72], [-0.34, -1.71, -0.37], [0.42, -0.07, -1.31]]}, {"site": "P3", "mean": 0.38, "tensor": [[0.01, 0.59, -0.79], [0.77, 0.64, 0.22], [-0.93, -0.01, 0.49]]}], "infrared_active_frequencies_cm-1": [85, 113, 121, 122, 144, 173, 204, 210, 212, 248, 271, 407, 416, 459, 462], "permittivity_that_each_adds": [0.19, 0.0, 0.07, 1.68, 0.02, 0.28, 0.05, 0.0, 0.72, 0.03, 0.14, 0.07, 0.0, 0.01, 0.19], "other_optical_frequencies_cm-1": [69, 86, 117, 128, 189, 218, 232, 254, 286, 304, 387, 424, 432, 441, 454, 458, 470, 498], "highest_polar_longitudinal_frequency_cm-1": 473}, "structure": {"cell": {"a": 5.065, "b": 9.698, "c": 5.564, "beta": 103.58}, "sites": [["La", "2e", 0.0239, 0.25, 0.3619], ["P", "2e", 0.3001, 0.25, 0.9193], ["P", "4f", 0.2983, 0.5355, 0.3953], ["P", "4f", 0.3837, 0.589, 0.0445]], "relaxed_in": "r²SCAN", "starting_structure": "a calculated one from the Alexandria database"}, "ground_state": {"method": "r²SCAN", "program": "dft", "energy_above_hull_meV_per_atom": 0, "magnetic_order": "none"}, "notes_on_the_results": {"notes": ["The k-mesh may be coarse for the vibrations. It wasn't refined further, since a small error in their forces would change the static permittivity by under 4%.", "The least direct gap is only 0.92 eV in r²SCAN, whose gaps are usually too narrow, so the electronic permittivity and the figures that grow with it may be too large. In our tests r²SCAN's ε∞ was 7% above measurement in GaAs, but 29% in Cu₂O, whose band edge has d states.", "Of the 3.47 that the ions add to the mean permittivity, 1.68 comes from the vibration at 122 cm⁻¹ (kinetic energy 52% La and 48% P), 0.72 from that at 212 cm⁻¹ (80% P and 20% La) and 0.28 from that at 173 cm⁻¹ (74% P and 26% La). The lowest vibration that adds 0.1 or more is at 85 cm⁻¹ (96% P), and adds 0.19. The polar vibrations' mean frequency, weighted by what each adds and taken over inverse squares, is 140 cm⁻¹.", "The lowest optical vibration's kinetic energy is 92% La, and the highest one's 100% P.", "With so narrow a gap the electronic permittivity can be far off.", "The structure's symmetry forbids piezoelectricity.", "The remaining notes are on the crystal's structure and ground state.", "In r²SCAN, a gap as narrow as this crystal's is often half the real one, or less."]}, "run_times": {"this_property": ["r²SCAN DFPT Γ-point phonons, permittivity and Born charges with their ground state (12 atoms, 84 k-points, further k-points of its own for the field's response): 76 s on 16 vCPUs (Intel Xeon)."]}}